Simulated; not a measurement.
{"formula": "Ti2V2Ir", "space_group": "I4/mmm", "property": "plasma frequency and Fermi velocity", "method": {"name": "r²SCAN", "program": "The DFT code and BoltzTraP2 26.3.1", "known_error": "In our tests on 28 metals, its plasma frequencies missed the measured ones by 13% in the median and were mostly too high, most of all in the magnets Fe and FeSn, at 1.7 and 2.6 times the measured."}, "notes": ["BoltzTraP2 interpolated the bands from 264 irreducible k-points. The sums over the Fermi surface are at 300 K, without spin–orbit coupling, averaged over magnetic domains. The plasma frequency is Drude's, unscreened. All electrons are taken to have one mean free path λ, which isn't calculated. Correlations that make electrons heavier are left out.", "These are the figures of the magnetic order that is given, and can change much with that order."], "caution": "The crystal's structure or ground state is in some doubt; see the notes after the results.", "values": {"plasma_frequency_eV": 3.23, "rms_fermi_velocity_1e5_m_per_s": 2.75, "resistivity_times_mean_free_path_1e-16_ohm_m2": 14.3, "lowest_plasma_frequency_eV": 2.07, "highest_plasma_frequency_eV": 3.67, "resistivity_times_mean_free_path_along_best_axis_1e-16_ohm_m2": 11.1, "resistivity_times_mean_free_path_along_worst_axis_1e-16_ohm_m2": 33.5}, "structure": {"cell": {"a": 3.076, "c": 15.436}, "sites": [["Ti", "4e", 0, 0, 0.3975], ["V", "4e", 0, 0, 0.206], ["Ir", "2a", 0, 0, 0]], "relaxed_in": "r²SCAN", "starting_structure": "a calculated one from the Alexandria database"}, "ground_state": {"method": "r²SCAN", "program": "dft", "energy_above_hull_meV_per_atom": 54, "magnetic_order": "antiferromagnetic"}, "notes_on_the_results": {"notes": ["The plasma frequency is 3.67 eV in the ab plane and 2.07 along c, with a root mean square of 3.23. On their own k-mesh, these sums have 0.77 states per eV and atom at the Fermi level.", "The resistivity times λ is 11.1 × 10⁻¹⁶ Ω m² in the ab plane and 33.5 along c, with a harmonic mean of 14.3.", "The remaining notes are on the crystal's structure and ground state.", "DFT often gives a metal weak moments that the real one lacks, so this one's may not be real.", "In its magnetic order, a distortion strains the crystal by up to 0.6%, which is averaged out in the structure that is given."]}, "run_times": {"this_property": ["r²SCAN single point with band energies, 3 runs (10 atoms, 800 k-points, spin-polarised): from 23 s (bands at 264 k-points) to 49 s (bands at 320 k-points) on 16 vCPUs (AMD EPYC), summing to 1.7 min.", "BoltzTraP2, band interpolation and Boltzmann transport, 2 runs (10 atoms, 16 bands): 5 s (112 irreducible k-points) and 7 s (264 irreducible k-points) on 4 vCPUs (AMD EPYC).", "Together these used 29 vCPU-minutes."]}}